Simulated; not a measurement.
{"formula": "Ba3ZrNb4O15", "space_group": "P4bm", "property": "band gap under pressure", "method": {"name": "r²SCAN, from cells of slightly less and more volume with the shape and atoms relaxed, at 0 K", "program": "dft", "known_error": "In our tests of r²SCAN on nine mostly stiff crystals without moments, the gap's dE/d ln V was on average 1.0 eV from the measured one and its dE/dP 7 meV per GPa, though a soft crystal's error per GPa can be many times that."}, "notes": ["The remaining notes are on the crystal's structure and ground state.", "The gap in r²SCAN is typically 20 to 30% too narrow, by our tests."], "caution": "Some of these results are doubtful; see the notes after them.", "values": {"gap_slope_with_pressure_meV_per_GPa": -48.7, "gap_slope_with_log_volume_eV": 6.73, "least_direct_gap_slope_with_log_volume_eV": 6.71, "hydrostatic_bulk_modulus_GPa": 138}, "structure": {"cell": {"a": 12.666, "c": 4.074}, "sites": [["Ba", "2a", 0, 0, 0], ["Ba", "4c", 0.1686, 0.6686, -0.0066], ["Zr", "2b", 0.5, 0, 0.479], ["Nb", "8d", 0.0758, 0.2134, 0.5195], ["O", "2b", 0.5, 0, 0.9774], ["O", "4c", 0.2821, 0.7821, 0.4782], ["O", "8d", 0.0109, 0.665, 0.4753], ["O", "8d", 0.0675, 0.8628, 0.4783], ["O", "8d", 0.0803, 0.2059, 0.9751]], "relaxed_in": "r²SCAN", "starting_structure": "a calculated one from the Materials Project"}, "ground_state": {"method": "r²SCAN", "program": "dft", "energy_above_hull_meV_per_atom": 30, "band_gap_eV": 2.67, "magnetic_order": "none"}, "notes_on_the_results": {"notes": ["With 2% less and more volume (steps of 0.02 in ln V), and the shape and atoms relaxed, the pressure changes by +2.96 and −2.57 GPa, which is a bulk modulus of 138 GPa. Each 1% of volume changes a by 0.26% and c by 0.48%.", "The r²SCAN gap changes by −139 meV when squeezed and by +130 meV when stretched, so dE/d ln V is 6.73 eV and dE/dP is −48.7 meV per GPa.", "The least direct gap changes by −138 meV when squeezed and by +130 meV when stretched, so its dE/d ln V is 6.71 eV and its dE/dP is −48.5 meV per GPa.", "Its elastic constants didn't settle whether the structure is mechanically stable, and these results are for it with its symmetry kept."]}, "run_times": {"this_property": ["r²SCAN relaxation in a fixed cell, 7 runs (46 atoms, 81 k-points): from 39 s to 2.5 min (both of those: 5 steps) on 16 vCPUs, summing to 9.6 min.", "r²SCAN single point with band energies, 3 runs (46 atoms, 16 k-points, bands at 13 k-points): 11 to 28 s each on 16 vCPUs, summing to 57 s.", "Together these used 2.8 vCPU-hours."]}}